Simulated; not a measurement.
{"formula": "La5Co2Sn", "space_group": "I4/mcm", "property": "altermagnetism and spin splitting", "method": {"name": "r²SCAN", "program": "dft", "known_error": "Its classing of a given order agreed with a second analysis for all 137 antiferromagnets in our tests, so it is as sure as the calculated order and structure."}, "notes": ["The values leave out spin–orbit coupling.", "The remaining notes are on the crystal's structure and ground state.", "r²SCAN puts the magnetic metals Cr, Fe and Co too low in energy beside many of their compounds, so one that has been made can seem unstable, most of all where that element is among its competing phases.", "r²SCAN can give a metal moments that are too large, or that the real one lacks, and can choose the wrong order."], "values": {"is_altermagnet": false, "largest_spin_moment_within_a_sphere_μB": 1.16, "best_other_order_less_best_altermagnet_meV_per_magnetic_atom": -23}, "structure": {"cell": {"a": 8.064, "c": 13.96}, "sites": [["La", "4c", 0, 0, 0], ["La", "16l", 0.1584, 0.6584, 0.1332], ["Co", "8h", 0.3584, 0.8584, 0], ["Sn", "4a", 0, 0, 0.25]], "relaxed_in": "r²SCAN", "starting_structure": "a calculated one from the Alexandria database"}, "ground_state": {"method": "r²SCAN", "program": "dft", "energy_above_hull_meV_per_atom": 73, "magnetic_order": "antiferromagnetic"}, "notes_on_the_results": {"notes": ["In the calculated order, spins are parallel out to 3.23 Å, and opposed in all of the Co–Co pairs at 4.39 Å and in none at 6.21 Å. The real crystal's pattern can be another.", "It isn't an altermagnet, since a translation takes one spin's atoms to the other's, which makes the two spins' bands the same at every k-point. Of the orders that were searched, the best altermagnet lies 23 meV per Co higher. That compares the best order of each sort on the structure and k-points of the search's rougher runs, and so leaves out what each gains by relaxing."]}}